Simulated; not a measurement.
{"formula": "YZrSb", "space_group": "I4/mmm", "property": "magnetic moments under pressure", "method": {"name": "r²SCAN+rVV10, from cells of slightly less and more volume with the shape and atoms relaxed, at 0 K", "program": "dft", "known_error": "In our tests of r²SCAN on three strongly magnetic metals, the net moment's fall with pressure was within 12% of the measured one in two of them, but three times too small in YFe₂, and in 29 crystals whose d ln m/d ln V was 1 or more, another meta-GGA found no magnetic order in half, and typically differed by a factor of two in the rest."}, "notes": ["The values leave out spin–orbit coupling.", "The remaining notes are on the crystal's structure and ground state.", "A real form can lie above another if it is made at high pressure or temperature. DFT can also misrank two forms, as r²SCAN puts rutile above anatase, and hcp Co above bcc."], "caution": "Some of these results are doubtful; see the notes after them.", "values": {"log_moment_slope_with_log_volume": null, "hydrostatic_bulk_modulus_GPa": 82.4}, "structure": {"cell": {"a": 4.261, "c": 16.619}, "sites": [["Y", "4e", 0, 0, 0.177], ["Zr", "4c", 0, 0.5, 0], ["Sb", "4e", 0, 0, 0.3676]], "relaxed_in": "r²SCAN+rVV10", "starting_structure": "a calculated one from the Materials Project"}, "ground_state": {"method": "r²SCAN+rVV10", "program": "dft", "energy_above_hull_meV_per_atom": 14, "magnetic_order": "ferromagnetic", "kind_of_order_is_decided_in_this_method": false}, "notes_on_the_results": {"notes": ["With 2% less and more volume (steps of 0.02 in ln V), and the shape and atoms relaxed, in the same magnetic order, the pressure changes by +1.71 and −1.59 GPa, which is a bulk modulus of 82.4 GPa. Each 1% of volume changes a by 0.34% and c by 0.32%.", "The integral of the spin density's size, which is 0.12 μB per atom, changes by −41.99% when squeezed and by +23.23% when stretched. Those make no single slope, as where the spin state changes. The squeezed side alone gives a d ln m/d ln V of 20.99 and the stretched side 11.61, and neither counts as a result.", "Its elastic constants didn't settle whether the structure is mechanically stable, and these results are for it with its symmetry kept.", "The remaining notes are on the crystal's structure and ground state.", "The crystal lies 14 meV per atom above another structure of this formula, one from OQMD in space group P4/nmm.", "The magnetic order is undecided, since the lowest states are too close to rank with confidence. DFT often gives a metal weak moments that the real one lacks, so this one's may not be real."]}, "run_times": {"this_property": ["r²SCAN+rVV10 relaxation in a fixed cell, 5 runs (6 atoms, 576 k-points, spin-polarised): from 22 s (3 steps) to 33 s (4 steps) on 16 vCPUs (AMD EPYC), summing to 2.2 min."]}}